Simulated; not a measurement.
{"material": "amorphous SiO₂/largely crystalline HfO₂ with an oxide layer of 75% Pa and 25% Ga", "family": "dipole layers between amorphous silica and largely crystalline hafnia", "design": {"dopant": "Pa", "codopant": "Ga", "share": 25}, "added_cations_1e14_per_cm2": {"Ga": 1.81, "Pa": 5.44}, "method": "Learned potentials made this structure. NEP89 quenched the two films, and PET-MAD relaxed them, and then, with every mass set to 25 u, melted the middle of the stack at 5000 K, held it at 3200 K for 4.5 ps, cooled it to 1400 K in 9 ps and then to 100 K, and relaxed it. r²SCAN at 500 eV (PAW, Γ point, dipole correction) then relaxed it for up to 12 steps, towards 0.12 eV/Å. Atoms tagged 0 stayed where the potentials put them, and those tagged 2 moved as one body. The undoped stacks' and crystalline oxides' values were calculated beforehand in the DFT code, with the same PAW files. A threshold shift is the vacuum step of a blank, which is the same stack with a layer of HfO₂, less this stack's.", "check_against_measurements": "This method missed its check: for six elements, differences between mean shifts were 0.32 V off, where 0.25 was allowed and predicting no change gives 0.44. That supports a large change's direction, and not its size. The other quantities are unchecked. No measured shift was compared for Ga. No measured shift was compared for Pa.", "limits": "There is no silicon channel, gate metal or fixed charge, and the layer was put at the interface by hand. The potentials have no explicit long-range electrostatics. PET-MAD's energies favour large dipoles more than r²SCAN's do, so it probably exaggerates differences between layers. The slab's free faces can set its gap. The melt's height is fixed by an assumed volume for each oxide, which the added thickness mostly repeats.", "note": "This is one small glass. Its step scatters from glass to glass by 0.6 to 1.2 V, depending on the layer, so only the mean of many is a prediction. A state's shares are as the DFT code divides it among the atoms, and another division would give other shares.", "zero_of_the_shifts": "The blank only adds HfO₂ to HfO₂, which should shift nothing, yet its vacuum step lies 0.26 ± 0.05 V from that of the stack with no layer, for an unknown cause. So the zero of these shifts is unsure by about that much, and those from the blank were mostly more negative than the measured ones. This layer's mean shift is negative from the blank and positive from the stack with no layer, so the calculation doesn't show which way it moves a threshold.", "threshold_shift_of_all_cells_V": {"mean": -0.136, "standard_error": 0.065, "cells": 128, "mean_from_the_stack_with_no_layer": 0.129}, "r2SCAN": {"vacuum_step_hafnia_less_silica_eV": -2.351, "slab_gap_eV": 2.431, "highest_filled_state_shares": {"O": 0.95, "Si": 0.03, "Hf": 0.0, "Pa": 0.02, "Ga": 0.0}, "lowest_empty_state_shares": {"O": 0.09, "Si": 0.0, "Hf": 0.01, "Pa": 0.9, "Ga": 0.0}, "threshold_shift_V": 0.767, "largest_force_left_eV_per_angstrom": 0.174, "dopants": {"Ga": {"effective_coordination_number": 3.85, "oxygen_bond_angstrom": 1.857, "share_of_its_oxygens_on_Si": 0.12, "share_of_its_oxygens_on_Hf": 0.5}, "Pa": {"effective_coordination_number": 5.53, "oxygen_bond_angstrom": 2.186, "share_of_its_oxygens_on_Si": 0.28, "share_of_its_oxygens_on_Hf": 0.69}}, "Si_O_Si_bridges": 41, "oxygens_on_one_Si": 14, "O_O_bonds": 0}, "structure_from_the_learned_potentials": {"cell_angstrom": [10.5, 10.5, 30.0], "elements": "O O Si O O O O Si O O O Si O O O Si O Si Si O O O O O O O Si O Si Si O O O Si O O Si O Si O Si O O O O Si O O Si O Si O O O O Si O O Si O O Si Si O O Si Si O Si Si O O O Hf O Hf O Hf Hf Hf Hf Hf O O O O O Hf O O O O O O O Hf O Hf O Hf O Hf O O Hf O Hf O Hf O O O Hf O O O O Hf O O O O O Hf O Hf Hf O O O Hf O Hf O O O O Hf O Hf O O O O O O O Pa O O Pa O Pa Pa O O O O Ga O O O Ga Pa O O Pa O O O", "tags": "01110110011110011111010011011001010100000110011000001100011110110000110111122212122222121112121122212221112212111122212212121121121111112222212111111111111111111111111111", "positions_angstrom": [[8.967, 6.445, 8.494], [9.936, 0.244, 13.726], [0.655, 5.488, 14.224], [5.928, 8.703, 11.66], [9.405, 0.626, 8.38], [4.872, 6.916, 9.999], [9.206, 5.036, 10.636], [9.169, 3.607, 6.625], [5.308, 5.463, 5.667], [6.052, 0.802, 11.55], [4.506, 10.153, 16.994], [4.826, 7.534, 11.517], [8.979, 4.345, 18.861], [7.286, 8.563, 8.258], [1.901, 3.538, 7.907], [0.393, 0.588, 12.439], [7.947, 10.09, 10.534], [2.024, 4.348, 9.302], [9.372, 10.322, 9.803], [2.586, 9.559, 9.902], [4.008, 9.13, 7.747], [3.599, 4.762, 9.501], [6.119, 5.39, 8.099], [0.86, 5.498, 9.168], [3.558, 0.518, 11.739], [7.537, 10.057, 13.236], [3.455, 10.267, 8.742], [8.375, 0.333, 15.755], [2.742, 9.638, 11.513], [6.698, 5.622, 6.547], [3.082, 10.198, 5.585], [10.245, 0.582, 10.936], [2.336, 0.606, 7.919], [8.671, 9.898, 14.384], [7.866, 4.524, 6.2], [1.042, 2.048, 12.697], [9.377, 0.523, 6.754], [7.292, 7.122, 6.192], [1.704, 3.716, 6.305], [3.676, 7.601, 5.452], [1.979, 0.696, 6.324], [1.418, 9.834, 12.4], [3.42, 8.246, 11.911], [3.804, 6.419, 7.631], [4.608, 0.813, 9.265], [1.548, 3.531, 12.222], [4.616, 2.824, 10.95], [8.884, 2.026, 6.301], [8.414, 7.812, 9.169], [9.402, 3.874, 8.21], [4.685, 5.792, 8.822], [0.396, 0.261, 6.176], [1.581, 3.487, 10.598], [3.067, 7.814, 16.419], [2.661, 4.949, 5.742], [9.754, 5.168, 9.115], [0.123, 4.007, 5.943], [5.952, 1.143, 15.21], [6.899, 9.975, 11.754], [0.52, 4.65, 12.857], [7.792, 7.284, 10.54], [7.172, 8.71, 6.624], [7.962, 5.858, 11.317], [2.959, 4.04, 12.798], [8.358, 9.813, 6.255], [4.127, 9.036, 6.13], [3.829, 6.07, 6.048], [2.122, 2.226, 5.748], [6.324, 4.812, 17.148], [4.703, 1.25, 10.849], [5.762, 9.239, 5.958], [9.72, 8.78, 9.39], [3.504, 2.606, 17.186], [7.694, 6.655, 14.736], [6.981, 9.625, 20.673], [3.877, 9.403, 23.014], [0.376, 5.522, 24.494], [2.124, 1.566, 24.117], [4.949, 8.0, 16.846], [7.373, 4.159, 23.024], [5.554, 5.8, 20.403], [2.126, 6.819, 24.122], [9.116, 5.569, 22.542], [7.378, 7.967, 24.548], [9.113, 0.318, 22.531], [0.375, 7.964, 24.544], [4.044, 9.753, 20.888], [0.375, 4.156, 23.019], [8.904, 7.032, 18.771], [2.186, 8.354, 19.544], [7.017, 2.845, 12.751], [5.628, 8.288, 22.733], [9.5, 2.884, 15.922], [2.124, 5.568, 22.538], [0.325, 9.657, 20.887], [7.338, 8.268, 19.207], [7.373, 2.714, 24.546], [7.375, 9.405, 23.014], [9.122, 3.042, 22.73], [9.064, 5.674, 20.429], [9.124, 8.289, 22.73], [0.374, 9.404, 23.015], [7.37, 0.272, 24.488], [0.426, 4.307, 20.89], [3.492, 3.988, 15.815], [0.625, 1.593, 20.384], [9.121, 1.568, 24.116], [5.624, 3.042, 22.732], [2.203, 10.43, 20.333], [5.627, 5.571, 22.54], [2.223, 5.207, 18.998], [6.869, 3.232, 16.92], [6.436, 0.481, 16.95], [6.018, 1.418, 18.693], [3.877, 0.269, 24.487], [2.127, 3.039, 22.727], [0.376, 2.712, 24.539], [7.426, 2.994, 19.209], [5.622, 0.319, 22.528], [3.876, 7.963, 24.544], [7.324, 6.827, 20.699], [2.126, 8.289, 22.73], [1.647, 1.073, 15.807], [5.627, 6.818, 24.127], [0.264, 6.873, 20.488], [9.299, 0.627, 20.384], [5.623, 1.565, 24.117], [3.538, 1.618, 20.199], [3.794, 4.416, 20.889], [0.367, 0.271, 24.487], [5.5, 0.631, 20.515], [4.713, 3.307, 14.499], [2.33, 6.388, 20.598], [0.557, 6.579, 17.167], [4.113, 7.04, 20.85], [0.794, 3.059, 17.856], [7.372, 5.522, 24.504], [9.124, 6.819, 24.126], [3.872, 2.711, 24.546], [3.875, 4.155, 23.021], [2.122, 0.316, 22.534], [7.491, 1.66, 20.728], [3.875, 5.521, 24.496], [6.777, 9.124, 17.454], [1.541, 4.612, 15.372], [9.07, 9.63, 19.008], [5.634, 7.201, 18.663], [10.067, 4.673, 16.962], [6.767, 4.802, 14.485], [8.922, 1.633, 18.481], [0.263, 8.214, 18.71], [6.642, 4.948, 11.067], [2.008, 3.235, 19.749], [7.168, 2.769, 14.678], [8.132, 6.311, 12.836], [9.663, 5.523, 14.968], [8.826, 8.373, 14.804], [6.048, 4.569, 18.767], [3.072, 0.816, 17.024], [4.962, 6.374, 12.623], [0.399, 9.202, 16.699], [7.602, 5.736, 16.741], [1.376, 7.807, 15.83], [10.441, 1.084, 16.855], [4.862, 5.264, 16.57], [1.188, 7.001, 14.224], [5.137, 4.257, 12.407], [7.384, 4.293, 20.893], [6.012, 7.609, 15.284], [1.822, 0.368, 18.374]]}, "structure_after_r2SCAN": {"cell_angstrom": [10.5, 10.5, 30.0], "elements": "O O Si O O O O Si O O O Si O O O Si O Si Si O O O O O O O Si O Si Si O O O Si O O Si O Si O Si O O O O Si O O Si O Si O O O O Si O O Si O O Si Si O O Si Si O Si Si O O O Hf O Hf O Hf Hf Hf Hf Hf O O O O O Hf O O O O O O O Hf O Hf O Hf O Hf O O Hf O Hf O Hf O O O Hf O O O O Hf O O O O O Hf O Hf Hf O O O Hf O Hf O O O O Hf O Hf O O O O O O O Pa O O Pa O Pa Pa O O O O Ga O O O Ga Pa O O Pa O O O", "tags": "01110110011110011111010011011001010100000110011000001100011110110000110111122212122222121112121122212221112212111122212212121121121111112222212111111111111111111111111111", "positions_angstrom": [[8.967, 6.445, 8.494], [10.068, 0.186, 13.787], [1.032, 5.4, 14.21], [6.164, 8.403, 11.893], [9.405, 0.626, 8.38], [4.914, 6.913, 10.013], [9.254, 4.987, 10.642], [9.169, 3.607, 6.625], [5.308, 5.463, 5.667], [5.823, 0.458, 11.685], [4.843, 9.919, 17.006], [4.876, 7.468, 11.562], [9.48, 4.08, 18.858], [7.286, 8.563, 8.258], [1.901, 3.538, 7.907], [0.42, 0.527, 12.418], [7.866, 10.12, 10.529], [2.029, 4.35, 9.288], [9.314, 10.328, 9.802], [2.614, 9.518, 9.896], [4.008, 9.13, 7.747], [3.602, 4.764, 9.506], [6.119, 5.39, 8.099], [0.86, 5.498, 9.168], [3.382, 0.73, 11.614], [7.691, 10.024, 13.249], [3.455, 10.267, 8.742], [8.573, 0.164, 15.789], [2.793, 9.715, 11.485], [6.698, 5.622, 6.547], [3.082, 10.198, 5.585], [10.184, 0.54, 10.972], [2.336, 0.606, 7.919], [8.826, 9.774, 14.376], [7.866, 4.524, 6.2], [0.981, 2.015, 12.686], [9.377, 0.523, 6.754], [7.292, 7.122, 6.192], [1.704, 3.716, 6.305], [3.676, 7.601, 5.452], [1.979, 0.696, 6.324], [1.456, 9.792, 12.37], [3.638, 8.445, 11.947], [3.804, 6.419, 7.631], [4.608, 0.813, 9.265], [1.68, 3.39, 12.162], [4.953, 2.807, 10.881], [8.884, 2.026, 6.301], [8.414, 7.812, 9.169], [9.402, 3.874, 8.21], [4.685, 5.792, 8.822], [0.396, 0.261, 6.176], [1.624, 3.416, 10.549], [3.477, 7.541, 16.419], [2.661, 4.949, 5.742], [9.754, 5.168, 9.115], [0.123, 4.007, 5.943], [6.167, 1.051, 15.222], [6.921, 9.823, 11.818], [0.838, 4.644, 12.814], [7.881, 7.262, 10.564], [7.172, 8.71, 6.624], [8.081, 5.862, 11.354], [3.163, 3.64, 12.71], [8.358, 9.813, 6.255], [4.127, 9.036, 6.13], [3.829, 6.07, 6.048], [2.122, 2.226, 5.748], [6.766, 4.529, 17.186], [4.724, 1.242, 10.836], [5.762, 9.239, 5.958], [9.695, 8.796, 9.413], [3.848, 2.374, 17.364], [8.084, 6.443, 14.768], [7.484, 9.303, 20.669], [4.398, 9.056, 22.972], [0.897, 5.175, 24.452], [2.646, 1.22, 24.076], [5.339, 7.732, 16.918], [7.894, 3.812, 22.982], [6.012, 5.533, 20.39], [2.647, 6.472, 24.08], [9.637, 5.222, 22.5], [7.899, 7.62, 24.507], [9.634, -0.028, 22.489], [0.896, 7.618, 24.503], [4.561, 9.403, 20.84], [0.896, 3.809, 22.978], [9.384, 6.774, 18.75], [2.642, 8.028, 19.477], [6.898, 2.58, 12.759], [6.149, 7.942, 22.691], [9.86, 2.686, 15.879], [2.645, 5.221, 22.497], [0.822, 9.329, 20.83], [7.81, 8.002, 19.168], [7.894, 2.367, 24.505], [7.896, 9.058, 22.972], [9.643, 2.696, 22.688], [9.507, 5.421, 20.396], [9.646, 7.942, 22.688], [0.895, 9.057, 22.974], [7.891, -0.075, 24.446], [1.14, 4.022, 20.824], [3.801, 3.889, 16.074], [1.128, 1.312, 20.375], [9.642, 1.222, 24.074], [6.145, 2.696, 22.691], [2.716, 10.088, 20.301], [6.148, 5.224, 22.499], [2.756, 4.816, 18.802], [7.237, 2.948, 16.883], [6.711, 0.31, 16.934], [6.482, 1.194, 18.726], [4.398, -0.078, 24.445], [2.648, 2.693, 22.686], [0.897, 2.365, 24.498], [7.943, 2.692, 19.226], [6.144, -0.027, 22.487], [4.397, 7.617, 24.503], [7.802, 6.544, 20.679], [2.647, 7.942, 22.688], [2.033, 0.895, 15.78], [6.148, 6.471, 24.085], [0.746, 6.544, 20.429], [9.829, 0.34, 20.365], [6.144, 1.218, 24.075], [4.032, 1.268, 20.183], [4.245, 4.066, 20.81], [0.888, -0.075, 24.445], [6.004, 0.295, 20.5], [4.908, 3.313, 14.678], [2.75, 5.929, 20.51], [0.965, 6.389, 17.144], [4.507, 6.667, 20.838], [1.146, 2.788, 17.716], [7.893, 5.175, 24.462], [9.645, 6.473, 24.084], [4.393, 2.365, 24.505], [4.396, 3.809, 22.979], [2.643, -0.03, 22.492], [8.018, 1.349, 20.73], [4.396, 5.175, 24.454], [7.091, 8.952, 17.537], [1.909, 4.506, 15.351], [9.549, 9.36, 18.973], [6.1, 6.925, 18.701], [10.452, 4.459, 16.92], [7.141, 4.575, 14.425], [9.425, 1.372, 18.492], [0.72, 7.97, 18.692], [6.73, 4.987, 11.256], [2.558, 2.855, 19.597], [7.454, 2.556, 14.606], [8.409, 6.288, 12.855], [10.048, 5.397, 14.97], [9.057, 8.256, 14.768], [6.572, 4.277, 18.803], [3.423, 0.579, 16.994], [4.738, 6.216, 12.58], [0.816, 9.044, 16.663], [8.072, 5.406, 16.748], [1.791, 7.655, 15.82], [10.783, 0.874, 16.758], [5.299, 5.085, 16.728], [1.554, 6.912, 14.201], [5.243, 4.148, 12.479], [7.927, 3.982, 20.886], [6.396, 7.337, 15.37], [2.233, 0.118, 18.38]]}, "run_times": ["melt and quench of 2 cells with the learned potential PET-MAD, 64 runs (170 atoms): 2,707 to 6,638 s each on 4 vCPUs (AMD EPYC, Intel Xeon).", "r²SCAN relaxation, 128 runs (170 atoms): 291 to 1,567 s each on 16 vCPUs (AMD EPYC, Intel Xeon).", "HSE06 single point, 4 runs (170 atoms): 476 to 1,054 s each on 16 vCPUs (AMD EPYC, Intel Xeon)."]}